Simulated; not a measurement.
{"formula": "CaAu11Sn", "space_group": "C2/m", "property": "Mössbauer parameters", "of": {"nucleus": "197Au"}, "method": {"name": "r²SCAN", "program": "dft", "known_error": "Those of linear gold(I) were 11 to 38% too small, and those of square-planar gold(III) up to 1.9 mm/s off, most of all where the measured one is near zero."}, "notes": ["Spin–orbit coupling is left out, which can move the gradients at and beside Au and Sn. In our tests it moved some heavy elements' by next to nothing, and Bi's in Bi₂Se₃ by over half.", "Where the asymmetry is near 1, the signs and Vzz's axis say little."], "structure": {"cell": {"a": 5.599, "b": 12.907, "c": 7.503, "beta": 110.54}, "sites": [["Ca", "2a", 0, 0, 0], ["Au", "2c", 0, 0, 0.5], ["Au", "4e", 0.25, 0.25, 0], ["Au", "8j", 0.0984, 0.3927, 0.2124], ["Au", "8j", 0.157, 0.1763, 0.3394], ["Sn", "2d", 0, 0.5, 0.5]], "relaxed_in": "r²SCAN", "starting_structure": "a calculated one from the Alexandria database"}, "values": {"sites": {"Au1": {"isomer_shift_mm_per_s": null, "quadrupole_splitting_mm_per_s": 0.91, "Vzz_1e21_V_per_m2": 8.12, "asymmetry": 0.59, "Vzz_axis": "at 34° to its shortest bond (to Sn)"}, "Au2": {"isomer_shift_mm_per_s": null, "quadrupole_splitting_mm_per_s": 2.26, "Vzz_1e21_V_per_m2": 19.2, "asymmetry": 0.83, "Vzz_axis": "at 71° to its shortest bond (to Au)"}, "Au3": {"isomer_shift_mm_per_s": null, "quadrupole_splitting_mm_per_s": -1.89, "Vzz_1e21_V_per_m2": -17.7, "asymmetry": 0.18, "Vzz_axis": "at 26° to its shortest bond (to Au)"}, "Au4": {"isomer_shift_mm_per_s": null, "quadrupole_splitting_mm_per_s": -1.38, "Vzz_1e21_V_per_m2": -11.9, "asymmetry": 0.76, "Vzz_axis": "at 17° to its shortest bond (to Au)"}}}, "ground_state": {"method": "r²SCAN", "program": "dft", "energy_above_hull_meV_per_atom": 53, "magnetic_order": "none"}, "notes_on_the_results": {"notes": ["The parameters are for atoms at rest. Velocities are for the γ ray of 77.3 keV. The splitting has the sign of eQVzz, for the ground level's tabulated quadrupole moment Q of +547 mb (Stone, IAEA, INDC(NDS)-0833, 2021). A site's number counts its element's sites in the structure's order.", "At Au1 the isomer shift comes out as +0.13 mm/s.", "At Au2 the isomer shift comes out as +0.22 mm/s.", "At Au3 the isomer shift comes out as +0.66 mm/s.", "At Au4 the isomer shift comes out as +0.41 mm/s.", "By Löwdin's projections in the DFT code, Au2's d orbitals hold 9.74 electrons, and dxy + dx²−y² − (dxz + dyz)/2 − dz² is −0.02, with z along the axis of Vzz; Au3's d orbitals hold 9.74 electrons, and dxy + dx²−y² − (dxz + dyz)/2 − dz² is +0.05, with z along the axis of Vzz; Au4's d orbitals hold 9.79 electrons, and dxy + dx²−y² − (dxz + dyz)/2 − dz² is +0.02, with z along the axis of Vzz. These counts move charge from anions to cations, so they compare only between sites with like neighbours, and to about 0.03 electron. A positive imbalance makes Vzz more positive, but uneven p orbitals, which aren't counted, often outweigh it.", "The isomer shift is against a source in Pt, from the density at the nucleus by a straight line that is fitted to the measured shifts of 12 sites. It misses those by nearly a fifth of their range, so the shift isn't given as a value."]}, "run_times": {"this_property": ["r²SCAN single point with electric field gradients (13 atoms, 756 k-points): 1.9 min on 16 vCPUs (Intel Xeon).", "r²SCAN single point with electric field gradients on a coarser k-mesh as a check (13 atoms, 384 k-points): 2.2 min on 4 vCPUs (Intel Xeon).", "r²SCAN single point (13 atoms, 384 k-points): 28 s on 16 vCPUs (AMD EPYC).", "Together these used 47 vCPU-minutes."]}}